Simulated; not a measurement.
{"material": "amorphous SiO₂/largely crystalline HfO₂ with an oxide layer of 50% Dy and 50% Po", "family": "dipole layers between amorphous silica and largely crystalline hafnia", "design": {"dopant": "Dy", "codopant": "Po", "share": 50}, "added_cations_1e14_per_cm2": {"Dy": 3.63, "Po": 3.63}, "method": "Learned potentials made this structure. NEP89 quenched the two films, and PET-MAD relaxed them, and then, with every mass set to 25 u, melted the middle of the stack at 5000 K, held it at 3200 K for 4.5 ps, cooled it to 1400 K in 9 ps and then to 100 K, and relaxed it. r²SCAN in our DFT code at 500 eV (PAW, Γ point, dipole correction) then relaxed it for up to 12 steps, towards 0.12 eV/Å. Atoms tagged 0 stayed where the potentials put them, and those tagged 2 moved as one body. The undoped stacks' and crystalline oxides' values were calculated beforehand in our DFT code, with the same PAW files. A threshold shift is the vacuum step of a blank, which is the same stack with a layer of HfO₂, less this stack's. The learned potential is poor for open 4f shells, so it melted Y in place of Dy, and only the DFT relaxation tells the two apart. There Dy is trivalent, with its 4f electrons held in the core, so their levels are left out of the gap.", "check_against_measurements": "This method missed its check: for six elements, differences between mean shifts were 0.32 V off, where 0.25 was allowed and predicting no change gives 0.44. That supports a large change's direction, and not its size. The other quantities are unchecked. Measured with Dy alone, in other stacks: about −0.25 V from a 1 nm cap, of which an unknown share reached the interface (Van Elshocht et al., Journal of Vacuum Science and Technology B 27, 209, 2009). No measured shift was compared for Po.", "limits": "There is no silicon channel, gate metal or fixed charge, and the layer was put at the interface by hand. The potentials have no explicit long-range electrostatics. PET-MAD's energies favour large dipoles more than r²SCAN's do, so it probably exaggerates differences between layers. The slab's free faces can set its gap. The melt's height is fixed by an assumed volume for each oxide, which the added thickness mostly repeats.", "note": "This is one small glass. Its step scatters from glass to glass by 0.6 to 1.2 V, depending on the layer, so only the mean of many is a prediction. A state's shares are as our DFT code divides it among the atoms, and another division would give other shares.", "caution": "Some of these results are doubtful; see the notes after them.", "zero_of_the_shifts": "The blank only adds HfO₂ to HfO₂, which should shift nothing, yet its vacuum step lies 0.26 ± 0.05 V from that of the stack with no layer, for an unknown cause. So the zero of these shifts is unsure by about that much, and those from the blank were mostly more negative than the measured ones.", "threshold_shift_of_all_cells_V": {"mean": -0.681, "standard_error": 0.073, "cells": 126, "mean_from_the_stack_with_no_layer": -0.402}, "r2SCAN": {"vacuum_step_hafnia_less_silica_eV": 1.444, "slab_gap_eV": 0.801, "highest_filled_state_shares": {"O": 0.94, "Si": 0.0, "Hf": 0.06, "Dy": 0.0, "Po": 0.0}, "lowest_empty_state_shares": {"O": 0.46, "Si": 0.05, "Hf": 0.0, "Dy": 0.0, "Po": 0.49}, "threshold_shift_V": -2.937, "largest_force_left_eV_per_angstrom": 0.152, "dopants": {"Dy": {"effective_coordination_number": 5.74, "oxygen_bond_angstrom": 2.282, "share_of_its_oxygens_on_Si": 0.37, "share_of_its_oxygens_on_Hf": 0.53}, "Po": {"effective_coordination_number": 3.05, "oxygen_bond_angstrom": 2.003, "share_of_its_oxygens_on_Si": 0.38, "share_of_its_oxygens_on_Hf": 0.38}}, "Si_O_Si_bridges": 41, "oxygens_on_one_Si": 13, "O_O_bonds": 0}, "HSE06_on_that_structure": {"vacuum_step_hafnia_less_silica_eV": 1.471, "slab_gap_eV": 1.697}, "structure_from_the_learned_potentials": {"cell_angstrom": [10.5, 10.5, 29.0], "elements": "O Si Si O O Si Si O O Si O O Si O O O O O Si O O O O O O O O O Si O O Si O O O Si Si O O O Si O O O Si O O Si O O Si Si Si O Si O O O O Si O O Si Si Si O Si Si O O O O Hf Hf O Hf Hf O O O Hf Hf O O O O O O O O O O Hf O O O Hf Hf Hf O O O O O O Hf O Hf O O O O O O O O O Hf Hf Hf O O O Hf O O O Hf O O Hf Hf Hf O O Hf O O Hf O O Hf O Hf O Dy O Po Dy Po Po O O O Po O O O Dy O O O O Dy O O", "tags": "1000101111101001001100001010101011101111000010000101110001101010001001101211121122121222121222211212211122211212112222212111111212112122221111221111111111111111111111", "positions_angstrom": [[2.309, 2.037, 9.962], [2.773, 7.508, 5.947], [5.548, 6.995, 6.751], [3.584, 1.217, 7.692], [3.083, 3.353, 12.156], [3.217, 6.475, 8.457], [10.252, 5.0, 10.487], [7.105, 8.248, 15.397], [3.879, 10.308, 9.841], [3.275, 7.193, 11.537], [8.484, 2.368, 9.116], [2.497, 7.604, 7.546], [1.811, 2.874, 11.282], [8.548, 8.969, 5.789], [0.393, 4.509, 6.525], [2.337, 2.079, 14.556], [6.854, 7.806, 7.263], [10.115, 5.268, 8.888], [3.612, 1.306, 9.296], [2.08, 7.694, 12.495], [9.142, 8.653, 8.359], [6.147, 5.694, 5.989], [2.276, 0.732, 5.559], [8.913, 0.657, 7.326], [1.164, 4.299, 10.778], [10.33, 0.14, 5.181], [0.854, 2.054, 12.293], [8.212, 4.478, 7.232], [0.941, 1.595, 13.886], [4.796, 1.503, 5.409], [9.185, 3.955, 11.126], [2.027, 4.667, 6.479], [2.871, 6.833, 10.002], [0.608, 3.836, 17.411], [4.963, 2.14, 9.671], [0.05, 9.358, 8.779], [5.453, 3.656, 9.441], [3.466, 0.361, 12.387], [8.249, 9.291, 11.738], [0.164, 2.233, 19.681], [6.69, 4.342, 6.69], [7.545, 0.778, 5.065], [4.416, 7.71, 5.794], [2.776, 3.269, 6.069], [7.399, 0.077, 11.137], [5.593, 3.934, 7.832], [2.401, 5.958, 5.511], [9.656, 5.201, 7.341], [9.346, 6.672, 6.73], [7.926, 1.582, 11.541], [8.824, 0.057, 5.794], [4.333, 4.405, 11.948], [4.327, 10.015, 11.384], [0.446, 9.511, 10.236], [1.202, 10.078, 5.887], [2.55, 5.073, 7.967], [4.798, 6.534, 8.111], [9.929, 6.46, 11.206], [4.469, 4.602, 10.29], [6.364, 1.635, 5.822], [6.836, 3.85, 10.259], [6.475, 1.238, 7.405], [8.1, 2.911, 10.604], [3.366, 1.736, 6.176], [7.773, 1.135, 8.388], [0.888, 9.844, 7.477], [4.397, 5.676, 16.958], [8.456, 7.984, 7.055], [6.737, 3.186, 5.577], [5.425, 3.667, 12.821], [7.439, 0.015, 9.51], [1.851, 8.677, 5.293], [4.581, 4.257, 19.587], [4.626, 2.32, 23.509], [2.895, 7.636, 20.356], [8.179, 6.047, 19.429], [4.222, 10.371, 16.653], [2.875, 1.171, 23.933], [5.894, 10.451, 11.67], [5.57, 2.492, 19.346], [2.873, 10.237, 22.406], [6.378, 10.235, 22.404], [4.958, 4.165, 17.466], [4.625, 3.572, 21.927], [7.674, 6.645, 13.151], [6.378, 8.863, 23.874], [9.876, 8.862, 23.885], [8.136, 8.824, 21.922], [10.32, 0.979, 17.311], [2.873, 6.424, 23.934], [2.857, 3.107, 18.85], [4.626, 0.848, 22.118], [9.873, 4.982, 22.41], [8.125, 6.1, 22.114], [6.376, 1.17, 23.932], [2.821, 0.312, 20.241], [1.166, 4.128, 19.506], [4.625, 7.57, 23.506], [4.732, 7.926, 19.786], [1.117, 8.824, 21.922], [8.128, 3.574, 21.925], [4.299, 9.354, 18.56], [9.422, 7.509, 19.98], [6.42, 4.992, 20.251], [1.124, 0.851, 22.117], [2.872, 4.983, 22.412], [4.624, 6.097, 22.119], [1.136, 0.456, 18.913], [4.687, 2.064, 15.929], [6.377, 3.612, 23.88], [1.167, 9.037, 18.37], [8.127, 0.851, 22.114], [0.284, 7.743, 14.93], [1.008, 6.098, 18.842], [1.124, 3.573, 21.93], [2.871, 8.863, 23.874], [6.375, 6.422, 23.932], [8.127, 2.318, 23.507], [6.375, 4.984, 22.409], [9.349, 3.168, 16.317], [4.626, 8.822, 21.922], [8.492, 9.151, 17.746], [6.17, 9.996, 20.36], [8.71, 2.56, 19.953], [8.089, 0.846, 19.422], [9.668, 4.685, 20.261], [5.713, 0.618, 17.733], [8.127, 7.57, 23.505], [2.876, 5.362, 16.458], [9.871, 3.61, 23.884], [8.189, 9.315, 19.707], [6.344, 2.536, 17.207], [1.122, 7.571, 23.506], [2.864, 4.931, 20.411], [9.872, 6.418, 23.934], [9.876, 10.232, 22.407], [9.875, 1.167, 23.935], [1.123, 6.099, 22.118], [4.743, 0.65, 19.594], [10.135, 10.004, 20.277], [8.66, 6.156, 17.544], [0.981, 7.868, 19.91], [2.875, 3.613, 23.885], [1.124, 2.317, 23.512], [9.741, 4.918, 15.417], [2.733, 2.991, 16.674], [4.398, 8.379, 11.519], [0.382, 8.614, 13.175], [4.451, 1.795, 13.732], [5.275, 8.157, 14.62], [7.953, 7.215, 11.349], [7.888, 1.401, 16.248], [3.983, 8.402, 16.142], [2.635, 0.807, 17.43], [9.083, 10.269, 16.236], [5.445, 6.166, 15.824], [0.88, 10.428, 13.962], [6.837, 7.61, 19.588], [0.616, 6.053, 16.691], [8.169, 3.329, 18.238], [3.936, 5.941, 12.335], [7.381, 3.795, 15.895], [5.064, 10.279, 14.729], [7.754, 5.951, 15.562], [10.192, 2.12, 14.754], [4.491, 6.288, 18.494]]}, "structure_after_r2SCAN": {"cell_angstrom": [10.5, 10.5, 29.0], "elements": "O Si Si O O Si Si O O Si O O Si O O O O O Si O O O O O O O O O Si O O Si O O O Si Si O O O Si O O O Si O O Si O O Si Si Si O Si O O O O Si O O Si Si Si O Si Si O O O O Hf Hf O Hf Hf O O O Hf Hf O O O O O O O O O O Hf O O O Hf Hf Hf O O O O O O Hf O Hf O O O O O O O O O Hf Hf Hf O O O Hf O O O Hf O O Hf Hf Hf O O Hf O O Hf O O Hf O Hf O Dy O Po Dy Po Po O O O Po O O O Dy O O O O Dy O O", "tags": "1000101111101001001100001010101011101111000010000101110001101010001001101211121122121222121222211212211122211212112222212111111212112122221111221111111111111111111111", "positions_angstrom": [[2.29, 2.186, 9.869], [2.773, 7.508, 5.947], [5.548, 6.995, 6.751], [3.584, 1.217, 7.692], [3.16, 3.468, 12.026], [3.217, 6.475, 8.457], [10.237, 5.077, 10.498], [7.262, 8.625, 15.125], [3.828, 10.4, 9.847], [3.249, 7.305, 11.507], [8.509, 2.359, 9.103], [2.497, 7.604, 7.546], [1.844, 3.025, 11.215], [8.548, 8.969, 5.789], [0.393, 4.509, 6.525], [2.404, 2.374, 14.447], [6.854, 7.806, 7.263], [10.115, 5.268, 8.888], [3.59, 1.387, 9.294], [2.032, 7.847, 12.392], [9.142, 8.653, 8.359], [6.147, 5.694, 5.989], [2.276, 0.732, 5.559], [8.913, 0.657, 7.326], [1.191, 4.468, 10.775], [10.33, 0.14, 5.181], [0.901, 2.194, 12.2], [8.212, 4.478, 7.232], [1.001, 1.864, 13.836], [4.796, 1.503, 5.409], [9.227, 3.966, 11.107], [2.027, 4.667, 6.479], [2.855, 6.88, 9.975], [0.735, 4.259, 17.237], [4.937, 2.216, 9.691], [0.05, 9.358, 8.779], [5.481, 3.707, 9.448], [3.45, 0.432, 12.397], [8.22, 9.297, 11.674], [0.266, 2.717, 19.534], [6.69, 4.342, 6.69], [7.545, 0.778, 5.065], [4.416, 7.71, 5.794], [2.776, 3.269, 6.069], [7.383, 0.105, 11.124], [5.593, 3.934, 7.832], [2.401, 5.958, 5.511], [9.656, 5.201, 7.341], [9.346, 6.672, 6.73], [7.948, 1.596, 11.516], [8.824, 0.057, 5.794], [4.376, 4.559, 11.886], [4.301, 10.098, 11.385], [0.431, 9.575, 10.228], [1.202, 10.078, 5.887], [2.55, 5.073, 7.967], [4.798, 6.534, 8.111], [9.824, 6.542, 11.133], [4.551, 4.753, 10.226], [6.364, 1.635, 5.822], [6.891, 3.874, 10.209], [6.475, 1.238, 7.405], [8.14, 2.926, 10.594], [3.366, 1.736, 6.176], [7.773, 1.135, 8.388], [0.888, 9.844, 7.477], [4.499, 6.107, 16.815], [8.456, 7.984, 7.055], [6.737, 3.186, 5.577], [5.506, 3.831, 12.696], [7.418, 0.022, 9.493], [1.851, 8.677, 5.293], [4.724, 4.728, 19.45], [4.767, 2.844, 23.32], [3.035, 8.084, 20.198], [8.326, 6.555, 19.289], [4.326, 10.754, 16.569], [3.016, 1.696, 23.744], [5.876, 10.525, 11.628], [5.721, 2.965, 19.195], [3.014, 10.761, 22.217], [6.519, 10.76, 22.215], [5.033, 4.581, 17.299], [4.766, 4.097, 21.738], [7.62, 6.718, 13.053], [6.518, 9.387, 23.685], [10.017, 9.386, 23.696], [8.277, 9.349, 21.734], [10.449, 1.432, 17.154], [3.014, 6.948, 23.746], [2.974, 3.526, 18.714], [4.766, 1.372, 21.93], [10.014, 5.506, 22.221], [8.266, 6.625, 21.926], [6.517, 1.695, 23.743], [2.946, 0.79, 20.073], [1.296, 4.589, 19.378], [4.766, 8.094, 23.317], [4.865, 8.372, 19.662], [1.258, 9.348, 21.734], [8.269, 4.099, 21.737], [4.436, 9.809, 18.442], [9.565, 8.006, 19.816], [6.558, 5.483, 20.063], [1.265, 1.376, 21.928], [3.013, 5.508, 22.224], [4.765, 6.622, 21.931], [1.25, 0.93, 18.797], [4.784, 2.468, 15.765], [6.518, 4.136, 23.692], [1.288, 9.518, 18.22], [8.268, 1.375, 21.925], [0.356, 8.065, 14.849], [1.143, 6.55, 18.689], [1.265, 4.097, 21.741], [3.012, 9.388, 23.685], [6.516, 6.947, 23.744], [8.268, 2.842, 23.319], [6.516, 5.509, 22.22], [9.458, 3.592, 16.18], [4.767, 9.347, 21.734], [8.59, 9.578, 17.582], [6.33, 10.524, 20.18], [8.815, 3.039, 19.805], [8.233, 1.337, 19.19], [9.796, 5.171, 20.074], [5.818, 1.076, 17.587], [8.268, 8.094, 23.316], [2.988, 5.801, 16.29], [10.012, 4.134, 23.695], [8.313, 9.82, 19.548], [6.474, 2.976, 17.081], [1.263, 8.095, 23.318], [3.004, 5.408, 20.221], [10.013, 6.943, 23.746], [10.016, 10.756, 22.219], [10.016, 1.691, 23.746], [1.264, 6.623, 21.93], [4.868, 1.138, 19.45], [10.262, 10.521, 20.092], [8.849, 6.595, 17.397], [1.125, 8.329, 19.747], [3.016, 4.137, 23.696], [1.265, 2.842, 23.323], [9.848, 5.311, 15.238], [2.88, 3.417, 16.562], [4.396, 8.461, 11.438], [0.438, 8.914, 13.126], [4.493, 2.012, 13.671], [5.384, 8.513, 14.536], [7.865, 7.261, 11.277], [7.993, 1.836, 16.116], [4.114, 8.764, 16.059], [2.764, 1.249, 17.282], [9.204, 10.735, 16.137], [5.56, 6.568, 15.672], [0.903, 10.702, 13.962], [6.973, 8.102, 19.426], [0.728, 6.437, 16.561], [8.295, 3.78, 18.064], [3.915, 6.057, 12.297], [7.481, 4.228, 15.748], [5.2, 10.626, 14.635], [7.887, 6.357, 15.48], [10.239, 2.47, 14.602], [4.639, 6.734, 18.332]]}, "notes_on_the_results": {"known_limit": "Where our DFT code holds a lanthanide's 4f shell in the core, it uses pslibrary's PAW files with an added f projector. That projector was set by agreement with VASP, so a repeat in VASP isn't wholly independent. "}, "run_times": ["melt and quench of 2 cells with the learned potential PET-MAD, 64 runs (166 atoms): 2,064 to 7,037 s each on 4 vCPUs (AMD EPYC, Intel Xeon).", "r²SCAN relaxation in our DFT code, 128 runs (166 atoms): 518 to 2,985 s each on 16 vCPUs (AMD EPYC, Intel Xeon).", "HSE06 single point in our DFT code, 4 runs (166 atoms): 875 to 1,582 s each on 16 vCPUs (AMD EPYC, Intel Xeon)."]}